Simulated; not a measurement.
{"formula": "Tl3NpCl6", "space_group": "P2_1/c", "property": "magnetic ground state among collinear orders", "method": {"name": "r²SCAN+rVV10", "program": "dft", "known_error": "On compounds of Ce, Yb and the actinides in our tests, it told rightly whether a magnet has a net moment or is an antiferromagnet in 29 of 41, and gave moments to 30 of 43 that have no magnetic order."}, "notes": ["The moments are spins alone, and a site's is that within a sphere whose radius is about 0.4 of its atom's shortest bond.", "The values with spin–orbit coupling rest on a further run, with no atom moved and the spins started along c. All the others leave it out. A small change in an actinide's spin doesn't show that the coupling matters little.", "A partly filled 5f shell has several states in r²SCAN, and a calculation can end in one that is up to 0.1 eV per atom above the lowest, with another gap and another ranking of the magnetic orders.", "The moments on neptunium are the spins alone, without the orbital moment, which opposes the spin and is usually as large or larger. The real moments on neptunium, and their order, may be quite different, or they may vanish.", "r²SCAN puts the filled 5f levels of neptunium too high and the empty ones too low, so the real gap may be much wider than r²SCAN's, as it was by 1.5 to 2 eV in our tests of three dioxides.", "With spin–orbit coupling a gap in r²SCAN+rVV10 is usually too narrow, so it needn't be nearer the real one than the gap without."], "caution": "Some of these results are doubtful; see the notes after them.", "values": {"magnetic_order": "ferromagnetic", "kind_of_order_is_decided_in_this_method": false, "net_moment_μB_per_formula_unit": 4.0, "magnetisation_T": 0.15, "site_moments_μB": {"Np": 3.68}, "with_spin_orbit": {"sizes_of_spin_moments_μB": {"Np": 3.54}, "net_spin_moment_μB_per_formula_unit": 3.88}, "without_it_on_the_same_k_points": {"sizes_of_spin_moments_μB": {"Np": 3.68}, "net_spin_moment_μB_per_formula_unit": 4.0}, "list_of_orders": [{"order": "parallel spins", "energy_meV_per_magnetic_atom": 0}, {"order": "spins opposed in all of the Np–Np pairs at 7.16 Å and all at 7.38 Å", "energy_meV_per_magnetic_atom": 0.1}, {"order": "spins opposed in all of the Np–Np pairs at 7.16 Å and none at 7.38 Å", "energy_meV_per_magnetic_atom": 0.3}, {"order": "spins opposed in none of the Np–Np pairs at 7.16 Å and half at 7.38 Å", "energy_meV_per_magnetic_atom": 0.4}]}, "structure": {"cell": {"a": 7.164, "b": 8.356, "c": 12.158, "beta": 120.28}, "sites": [["Tl", "2a", 0, 0, 0], ["Tl", "4e", 0.1998, 0.0915, 0.7451], ["Np", "2d", 0.5, 0, 0.5], ["Cl", "4e", 0.1306, 0.1596, 0.4499], ["Cl", "4e", 0.2803, 0.716, 0.424], ["Cl", "4e", 0.4177, 0.0709, 0.2597]], "relaxed_in": "r²SCAN+rVV10", "starting_structure": "a calculated one from the Alexandria database"}, "ground_state": {"method": "r²SCAN+rVV10", "program": "dft", "energy_above_hull_meV_per_atom": 37}, "notes_on_the_results": {"notes": ["By their coarse meshes of k-points, the list's energies can be several meV off.", "The magnetic order is undecided, since the lowest states are too close to rank with confidence. One of them has opposed spins and no net moment, and the values are for another. The spins lie 7.2 Å or more apart and hardly couple, so they would be paramagnetic at all but the lowest temperatures.", "This is the lowest state found from 11 collinear starts. The list's distances and energies, per Np, are from rougher runs with fewer k-points, on the structure relaxed from parallel spins. With the full k-points, and relaxed only where that promised a gain, the best other state lies 0.1 meV per Np higher. In the rougher runs, an opposed order at +0.3 meV per Np has a gap in r²SCAN+rVV10 that is 0.07 eV wider than parallel spins'. The list leaves out further states, from +0.5 up."]}}